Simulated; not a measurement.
{"formula": "CaScMo2O8", "space_group": "I-4", "property": "band gap", "method": {"name": "HSE06, without phonons or spin–orbit coupling", "program": "dft", "known_error": "In our one test on a magnet of a 4d or 5d metal HSE06's gap was about 2 eV wider than the measured one, and in 44 magnetic insulators of 3d metals it missed by 0.7 eV on average."}, "notes": ["Whether the gap is direct is judged in the zone of the magnetic cell, which is twice as large as the crystal's primitive cell and folds its bands.", "An atomic sphere holds only a third to three quarters of a 4d or 5d ion's spin.", "The remaining notes are on the crystal's structure and ground state.", "The gap in r²SCAN+U may be too narrow, but a U on Mo or W can also open a gap in a crystal that is really a metal.", "r²SCAN+U can choose the wrong magnetic order, or give one to a crystal that really has none.", "A U can give moments to a compound with one d electron that really has none, as it does the metal SrVO₃, and VO₂, whose ions really pair."], "caution": "Some of these results are doubtful; see the notes after them.", "values": {"band_gap_eV": 1.81, "gap_type": "indirect", "least_direct_gap_eV": 1.84, "sizes_of_the_largest_moments_within_atomic_spheres_μB": {"Mo": 0.45}}, "structure": {"cell": {"a": 5.067, "c": 11.047}, "sites": [["Ca", "2a", 0, 0, 0], ["Sc", "2c", 0, 0.5, 0.25], ["Mo", "2b", 0, 0, 0.5], ["Mo", "2d", 0, 0.5, 0.75], ["O", "8g", 0.1648, 0.2445, 0.4123], ["O", "8g", 0.1895, 0.761, 0.8288]], "relaxed_in": "r²SCAN+U (U = 2.7 eV on Mo)", "starting_structure": "a calculated one from the Alexandria database"}, "ground_state": {"method": "r²SCAN+U", "program": "dft", "energy_above_hull_meV_per_atom": 64, "band_gap_eV": 1.47, "magnetic_order": "antiferromagnetic"}, "notes_on_the_results": {"notes": ["HSE06 can hold up moments and open a false gap in a compound of a 4d or 5d metal that is really a metal, as many ruthenates and molybdates are."]}, "run_times": {"this_property": ["HSE06 single point with band energies, 2 runs (24 atoms, 30 k-points, bands at 10 k-points, spin-polarised): 1.7 to 2.1 min each on 16 vCPUs (AMD EPYC).", "PBEsol+U single point, 2 runs (24 atoms, 12 k-points, spin-polarised): 15 to 17 s each on 4 vCPUs (AMD EPYC).", "PBEsol+U search for the lowest filling of the orbitals (24 atoms, 12 k-points, spin-polarised, light settings): 72 s on 4 vCPUs (AMD EPYC).", "Together these used 67 vCPU-minutes."]}}